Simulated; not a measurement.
{"material": "ScAs on AlSb(110)", "family": "semiconductors under one contact", "design": {"semiconductor": "AlSb", "face": "(110)", "contact": "ScAs"}, "name": "ScAs on AlSb(110)", "semiconductor": "AlSb", "semiconductor_face": "(110)", "contact": "ScAs", "contact_structure": "rock salt", "contact_space_group": "Fm-3m", "spin": "none, so any magnetic order is left out", "terminating_element": null, "segregated_element": null, "method": "Periodic cells of alternating semiconductor and contact, each with two interfaces and its own orientation of the contact, which takes the strain. The learned potential PET-MAD chose each cell's endings and arrangement. Our DFT code then relaxed all but the semiconductor's middle in r²SCAN (PAW, 480 eV). A barrier joins r²SCAN's Fermi level to the bulk's HSE06 band edges through the electrostatic potential in that middle, with spin–orbit coupling in the valence edge. It and the interface energy are means of the cell's two interfaces. The interface energy is against the bulk semiconductor and the strained contact, whose strain energy is the learned potential's, at the chemical potentials given, which are in the middle of any range that is left free, and against the pure element for any added atoms. That with no reservoir has each cell at the potentials that favour it least, of those that the two crystals allow. A relaxation has settled once its forces are under 0.12 eV/Å and the next step promises under 0.03 eV, or once they are under 0.35 eV/Å and two steps have gained under 0.03 eV.", "check_against_measurements": {"summary": "The calculated electron barriers were compared with 84 published values, for cleanly laid metals and a few silicides on 16 semiconductors, and their difference between two semiconductors under one contact was 0.42 eV off (root mean square), or 0.38 eV without two partly finished cases. Diamond, SiC, GaN and ZnO were then set aside, as their barriers had been 0.6 to 1.2 eV off in separate checks of changing the contact, and on the other eleven it was 0.30 eV off, against 0.58 eV for predicting none, with barriers that were 0.16 eV too low on average, and nearly 0.4 eV on ZnS, ZnTe and CdTe. The difference between two contacts on one III–V crystal was worse than predicting none, and so was that between two nitrides or other such compounds on Si or Ge. On Ge, counting a later comparison, six of the seven contacts that were calculated under 0.35 eV measure 0.49 to 0.60. The ordered alloys, InAs, GaSb, AlSb, AlP, BP, BAs, BeTe, CdSe, the polar faces of CdS, compound contacts on any of these but Si and Ge, hole barriers, interface energies and the effect of changing the face are unchecked.", "properties": {"electron barrier": {"bar": "missed, with an error in a change of 0.42 eV, against a bar of 0.40 and 1.50 for predicting no change, once two partly finished cases are counted", "least_change_taken_as_resolved": "0.45 eV"}}, "failed": {"a barrier's change between two contacts on one III–V crystal": "an error in a change of 0.22 eV, against a bar of 0.40 and 0.17 for predicting no change", "a barrier's change between two nitrides or other such compounds on Si or Ge": "an error in a change of 0.36 eV, against a bar of 0.40 and 0.26 for predicting no change"}}, "notes": ["with one cell, the barrier is that of the arrangement found, and another search could give a different one", "arsenic's chemical potential is against its layers as r²SCAN relaxed them, which lie much further apart than in grey arsenic", "every interface is clean and at 0 K; the search lets the outer 3 to 4 Å of each crystal mix, which for a reactive metal can take up most or all of the contact, as that may be only 11 Å thick", "the search is short and can miss the lowest arrangement, and the barriers have no image lowering or band bending", "the k-mesh is shifted to leave out the zone's centre, so states at a band's very edge aren't sampled; a negative barrier means that the Fermi level lies in the band, and its size is rough", "VASP supplied the band edges' small steps from the k-mesh to the true extrema, and the spin–orbit shift"], "electron_barrier_eV": 1.23, "hole_barrier_eV": 0.34, "hse06_band_gap_eV": 1.57, "interface_energy_J_per_m2": 1.14, "interface_energy_with_no_reservoir_J_per_m2": 1.46, "values_are": "means over the cells", "cells_without_a_result": 0, "barrier_standard_error_eV": 0.14, "barrier_standard_error_is": "from the 0.14 eV by which such a contact's cells usually scatter", "chemical_potentials_against_the_elements_eV": {"Al": -0.27, "Sb": -0.27, "Sc": -1.61, "As": -1.61}, "cells": [{"contact_face": "(110)", "contact_strains_percent": [-2.2, -2.2], "area_angstrom2": 81.0, "formula": "Al38As27Sb38Sc29", "electron_barrier_eV": 1.23, "hole_barrier_eV": 0.34, "interface_energy_J_per_m2": 1.14, "rough_electron_barriers_at_the_semiconductors_upper_and_lower_faces_from_the_field_in_its_middle_eV": [1.31, 1.15], "k_mesh": [4, 4, 1], "largest_force_eV_per_angstrom": 0.033, "relaxation_settled": true, "thickest_mixed_layer_angstrom": 0.1, "contact_atoms": 56, "contact_atoms_over_3.6_angstrom_from_the_semiconductors": 39, "structure_from_the_learned_potential": {"lattice_angstrom": [[4.37, 6.18, 0.0], [-8.74, 6.18, 0.0], [3.68, -2.234, 41.745]], "species": ["Sc", "As", "As", "Sc", "Sc", "Sc", "As", "As", "Sc", "Sc", "Sc", "As", "As", "As", "Sc", "Sb", "Al", "Al", "Al", "Sb", "Sb", "Al", "Sb", "Sb", "Al", "Al", "Al", "Sb", "Al", "Al", "Sb", "Sb", "Sb", "Al", "Sb", "Sb", "Al", "Al", "Al", "Al", "Al", "Sb", "Sb", "Sb", "Al", "Al", "Al", "Sb", "Sb", "Sb", "Al", "Al", "Al", "Sb", "Sb", "Sb", "Al", "Al", "Al", "Sb", "Sb", "Sb", "Al", "Al", "Al", "Sb", "Sb", "Sb", "Al", "Al", "Al", "Sb", "Sb", "Sb", "Sb", "Sb", "Al", "Al", "Sb", "Al", "Al", "Al", "Sb", "Sb", "Al", "Sb", "Sb", "Sb", "Al", "Sb", "Sc", "Al", "As", "As", "Sc", "As", "Sc", "Sc", "Sc", "As", "Sc", "Sc", "As", "As", "As", "Sc", "As", "Sc", "Sc", "Sc", "Sc", "Sc", "As", "As", "As", "As", "Sc", "Sc", "Sc", "Sc", "As", "As", "As", "As", "Sc", "Sc", "Sc", "Sc", "As", "As", "As", "As"], "cartesian_positions_angstrom": [[-5.124, 8.873, -17.768], [1.468, 4.312, -17.812], [-0.759, 1.145, -17.768], [-0.756, 5.871, -17.698], [-2.912, 2.726, -17.664], [-7.254, 5.881, -17.617], [-5.134, 4.248, -17.51], [-2.874, 7.499, -17.526], [0.401, 2.707, -16.085], [2.478, 5.809, -15.942], [-3.994, 5.869, -15.791], [-6.163, 7.462, -15.7], [-1.707, 4.276, -15.603], [0.342, 7.264, -15.553], [-1.773, 8.957, -15.33], [-4.056, 10.825, -14.555], [0.2, 4.997, -14.137], [-6.29, 9.396, -14.11], [-3.034, 2.85, -14.085], [-4.989, 4.51, -13.501], [-2.217, 7.74, -12.338], [-8.62, 6.173, -12.214], [2.217, 7.631, -12.009], [-6.553, 7.877, -11.922], [-0.096, 6.166, -11.911], [-4.364, 6.313, -11.732], [-2.189, 9.215, -10.038], [-4.324, 10.847, -9.956], [-2.163, 3.057, -9.832], [2.178, 3.193, -9.748], [-0.034, 4.661, -9.731], [-4.369, 4.581, -9.724], [-2.211, 7.783, -7.72], [-4.343, 12.342, -7.693], [2.201, 7.7, -7.643], [-6.536, 7.733, -7.637], [-4.354, 6.186, -7.609], [-0.039, 6.235, -7.597], [-2.185, 9.27, -5.463], [-6.555, 9.27, -5.463], [-2.185, 3.09, -5.463], [-4.37, 4.635, -5.463], [-4.37, 10.816, -5.463], [0.0, 4.635, -5.463], [-4.37, 6.18, -3.278], [-4.37, 12.361, -3.278], [0.0, 6.18, -3.278], [-2.185, 7.725, -3.278], [-6.555, 7.725, -3.278], [2.185, 7.725, -3.278], [-2.185, 9.27, -1.092], [-6.555, 9.27, -1.092], [-2.185, 3.09, -1.092], [-4.37, 4.635, -1.092], [-4.37, 10.816, -1.092], [0.0, 4.635, -1.092], [-4.37, 6.18, 1.092], [-8.74, 6.18, 1.092], [0.0, 6.18, 1.092], [-2.185, 7.725, 1.092], [-6.555, 7.725, 1.092], [2.185, 7.725, 1.092], [-2.185, 9.27, 3.278], [-6.555, 9.27, 3.278], [-2.185, 3.09, 3.278], [-4.37, 4.635, 3.278], [-4.37, 10.816, 3.278], [0.0, 4.635, 3.278], [-4.37, 6.18, 5.463], [-8.74, 6.18, 5.463], [0.0, 6.18, 5.463], [-2.185, 7.725, 5.463], [-6.555, 7.725, 5.463], [2.185, 7.725, 5.463], [-4.336, 4.584, 7.598], [-0.014, 4.633, 7.614], [2.152, 3.093, 7.633], [-2.188, 9.29, 7.638], [-4.401, 10.812, 7.67], [-2.155, 3.033, 7.717], [-4.36, 6.262, 9.649], [0.032, 6.309, 9.679], [-6.644, 7.647, 9.746], [-2.196, 7.865, 9.892], [4.284, 6.114, 9.911], [-2.187, 1.648, 10.031], [-4.116, 10.364, 11.858], [0.404, 4.881, 11.935], [-6.499, 9.126, 11.931], [-4.578, 5.08, 11.976], [-1.853, 6.492, 12.406], [-2.769, 3.108, 12.539], [-0.434, 8.228, 14.027], [-6.859, 8.193, 14.158], [1.734, 6.696, 14.217], [-4.782, 11.427, 14.197], [-2.456, 9.974, 14.224], [-0.362, 3.546, 14.374], [-4.691, 6.684, 14.427], [-2.525, 5.076, 14.502], [-7.984, 6.722, 16.142], [-5.783, 9.788, 16.151], [-3.548, 8.316, 16.142], [0.773, 5.152, 16.209], [-1.476, 2.002, 16.215], [-1.386, 6.718, 16.242], [-5.798, 5.157, 16.232], [-3.65, 3.538, 16.28], [-2.53, 9.794, 18.178], [1.849, 6.678, 18.216], [-4.687, 6.729, 18.158], [-0.338, 3.599, 18.193], [-2.519, 5.151, 18.199], [-6.889, 8.249, 18.147], [-0.345, 8.227, 18.225], [-4.703, 11.342, 18.151], [-1.419, 6.683, 20.16], [-5.803, 9.796, 20.124], [-3.601, 3.601, 20.147], [-7.987, 6.705, 20.119], [-1.415, 2.071, 20.184], [-5.789, 5.168, 20.1], [0.754, 5.139, 20.191], [-3.617, 8.238, 20.109], [-0.32, 3.6, 22.171], [-4.718, 6.694, 22.021], [1.862, 6.715, 22.145], [-2.518, 9.785, 21.999], [-4.707, 11.348, 22.118], [-0.31, 8.262, 22.167], [-6.902, 8.242, 22.131], [-2.522, 5.121, 22.118]]}, "structure_relaxed_in_r2scan": {"lattice_angstrom": [[4.37, 6.18, 0.0], [-8.74, 6.18, 0.0], [3.681, -2.224, 41.729]], "species": ["Sc", "As", "As", "Sc", "Sc", "Sc", "As", "As", "Sc", "Sc", "Sc", "As", "As", "As", "Sc", "Sb", "Al", "Al", "Al", "Sb", "Sb", "Al", "Sb", "Sb", "Al", "Al", "Al", "Sb", "Al", "Al", "Sb", "Sb", "Sb", "Al", "Sb", "Sb", "Al", "Al", "Al", "Al", "Al", "Sb", "Sb", "Sb", "Al", "Al", "Al", "Sb", "Sb", "Sb", "Al", "Al", "Al", "Sb", "Sb", "Sb", "Al", "Al", "Al", "Sb", "Sb", "Sb", "Al", "Al", "Al", "Sb", "Sb", "Sb", "Al", "Al", "Al", "Sb", "Sb", "Sb", "Sb", "Sb", "Al", "Al", "Sb", "Al", "Al", "Al", "Sb", "Sb", "Al", "Sb", "Sb", "Sb", "Al", "Sb", "Sc", "Al", "As", "As", "Sc", "As", "Sc", "Sc", "Sc", "As", "Sc", "Sc", "As", "As", "As", "Sc", "As", "Sc", "Sc", "Sc", "Sc", "Sc", "As", "As", "As", "As", "Sc", "Sc", "Sc", "Sc", "As", "As", "As", "As", "Sc", "Sc", "Sc", "Sc", "As", "As", "As", "As"], "cartesian_positions_angstrom": [[-5.125, 8.872, -17.746], [1.455, 4.297, -17.816], [-0.762, 1.147, -17.762], [-0.758, 5.861, -17.69], [-2.922, 2.726, -17.689], [-7.259, 5.876, -17.646], [-5.139, 4.242, -17.514], [-2.874, 7.488, -17.513], [0.396, 2.705, -16.085], [2.476, 5.794, -15.969], [-4.017, 5.86, -15.793], [-6.188, 7.452, -15.683], [-1.729, 4.262, -15.596], [0.36, 7.26, -15.531], [-1.772, 8.957, -15.328], [-4.069, 10.824, -14.556], [0.176, 5.011, -14.164], [-6.284, 9.389, -14.11], [-3.024, 2.842, -14.061], [-4.971, 4.498, -13.499], [-2.215, 7.746, -12.321], [-8.631, 6.166, -12.217], [2.224, 7.654, -11.978], [-6.549, 7.862, -11.93], [-0.083, 6.167, -11.921], [-4.344, 6.312, -11.741], [-2.194, 9.208, -10.023], [-4.327, 10.85, -9.946], [-2.161, 3.086, -9.81], [2.18, 3.187, -9.753], [-0.024, 4.667, -9.736], [-4.381, 4.59, -9.729], [-2.208, 7.772, -7.71], [-4.346, 12.348, -7.687], [2.197, 7.708, -7.642], [-6.539, 7.736, -7.64], [-4.357, 6.186, -7.605], [-0.032, 6.227, -7.599], [-2.185, 9.27, -5.463], [-6.555, 9.27, -5.463], [-2.185, 3.09, -5.463], [-4.37, 4.635, -5.463], [-4.37, 10.816, -5.463], [0.0, 4.635, -5.463], [-4.37, 6.18, -3.278], [-4.37, 12.361, -3.278], [0.0, 6.18, -3.278], [-2.185, 7.725, -3.278], [-6.555, 7.725, -3.278], [2.185, 7.725, -3.278], [-2.185, 9.27, -1.092], [-6.555, 9.27, -1.092], [-2.185, 3.09, -1.092], [-4.37, 4.635, -1.092], [-4.37, 10.816, -1.092], [0.0, 4.635, -1.092], [-4.37, 6.18, 1.092], [-8.74, 6.18, 1.092], [0.0, 6.18, 1.092], [-2.185, 7.725, 1.092], [-6.555, 7.725, 1.092], [2.185, 7.725, 1.092], [-2.185, 9.27, 3.278], [-6.555, 9.27, 3.278], [-2.185, 3.09, 3.278], [-4.37, 4.635, 3.278], [-4.37, 10.816, 3.278], [0.0, 4.635, 3.278], [-4.37, 6.18, 5.463], [-8.74, 6.18, 5.463], [0.0, 6.18, 5.463], [-2.185, 7.725, 5.463], [-6.555, 7.725, 5.463], [2.185, 7.725, 5.463], [-4.35, 4.588, 7.593], [-0.012, 4.633, 7.613], [2.155, 3.098, 7.628], [-2.187, 9.278, 7.641], [-4.395, 10.812, 7.669], [-2.162, 3.046, 7.694], [-4.357, 6.241, 9.663], [0.059, 6.304, 9.667], [-6.623, 7.657, 9.738], [-2.182, 7.825, 9.881], [4.29, 6.14, 9.895], [-2.181, 1.679, 10.007], [-4.128, 10.398, 11.867], [0.442, 4.891, 11.937], [-6.484, 9.12, 11.938], [-4.559, 5.06, 11.994], [-1.817, 6.471, 12.42], [-2.734, 3.073, 12.55], [-0.454, 8.219, 14.05], [-6.864, 8.206, 14.164], [1.737, 6.715, 14.254], [-4.772, 11.45, 14.199], [-2.462, 9.966, 14.264], [-0.383, 3.543, 14.381], [-4.7, 6.677, 14.438], [-2.53, 5.102, 14.517], [-7.988, 6.729, 16.175], [-5.791, 9.805, 16.175], [-3.566, 8.322, 16.156], [0.76, 5.15, 16.221], [-1.479, 2.012, 16.247], [-1.396, 6.718, 16.257], [-5.801, 5.162, 16.248], [-3.634, 3.573, 16.302], [-2.527, 9.793, 18.184], [1.836, 6.681, 18.223], [-4.688, 6.733, 18.171], [-0.338, 3.603, 18.209], [-2.524, 5.156, 18.211], [-6.89, 8.254, 18.149], [-0.349, 8.233, 18.234], [-4.705, 11.345, 18.154], [-1.423, 6.694, 20.165], [-5.806, 9.806, 20.128], [-3.602, 3.608, 20.149], [-7.989, 6.712, 20.126], [-1.423, 2.073, 20.183], [-5.797, 5.17, 20.093], [0.749, 5.142, 20.193], [-3.618, 8.246, 20.107], [-0.328, 3.606, 22.162], [-4.717, 6.696, 21.999], [1.856, 6.716, 22.139], [-2.517, 9.794, 21.998], [-4.71, 11.343, 22.109], [-0.319, 8.261, 22.157], [-6.898, 8.246, 22.125], [-2.525, 5.135, 22.119]]}}], "notes_on_the_results": {"notes": ["the search could add or remove atoms at the chemical potentials given, as if from a reservoir, and the interface energy includes what that gained; had the two crystals been their only source, with pure elements left over, the same cells would give 1.46 J/m², or less if those elements reacted in turn"]}, "run_times": ["structure search with the learned potential PET-MAD (132 atoms): 817 s on 16 vCPUs (AMD EPYC).", "r²SCAN relaxation in our DFT code (132 atoms): 110 s on 16 vCPUs (AMD EPYC).", "r²SCAN single point in our DFT code (132 atoms): 950 s on 16 vCPUs (AMD EPYC)."]}